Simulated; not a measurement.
{"formula": "C16H14CoN4O2S2", "space_group": "P-1", "property": "Bader charges", "method": {"name": "r²SCAN+rVV10, with Bader's analysis of the density", "program": "our DFT code", "known_error": "In our tests on over 100 crystals, our DFT code's and VASP's mean charges of an element differed by 0.01 e in the median, and by about 0.3 e at most, in perchlorates, where our DFT code's match a calculation with all the electrons."}, "notes": ["Sites are numbered by element in the order of the structure's list, and are given only where an element's atoms differ by 0.05 e or more.", "A Bader charge is not an oxidation state: in a salt it's usually smaller, and in an alloy it also counts how the atoms share the space.", "Our own script averages the atoms' charges, and gives any maximum of the density on a bond between two like atoms of a non-metal or metalloid to those atoms.", "The remaining notes are on the crystal's structure and ground state.", "Without a U, the gap in r²SCAN+rVV10 of a compound with moments on an open d shell can be several times too narrow.", "r²SCAN+rVV10 can choose the wrong magnetic order, or give one to a crystal that really has none."], "caution": "The crystal's structure or ground state is in some doubt; see the notes after the results.", "structure": {"cell": {"a": 5.568, "b": 8.272, "c": 10.01, "alpha": 79.19, "beta": 85.57, "gamma": 67.53}, "sites": [["Co", "1a", 0, 0, 0], ["C", "2i", 0.0102, 0.5113, 0.7586], ["C", "2i", 0.057, 0.3574, 0.8539], ["C", "2i", 0.1039, 0.1594, 0.4536], ["C", "2i", 0.1845, 0.4402, 0.3373], ["C", "2i", 0.2495, 0.2792, 0.4471], ["C", "2i", 0.2639, 0.7011, 0.2338], ["C", "2i", 0.3241, 0.5494, 0.3308], ["C", "2i", 0.5833, 0.9001, 0.8724], ["O", "2i", 0.4183, 0.2507, 0.5289], ["N", "2i", 0.0753, 0.7492, 0.1418], ["N", "2i", 0.243, 0.0644, 0.1008], ["H", "2i", 0.1065, 0.7675, 0.5447], ["H", "2i", 0.1257, 0.5904, 0.7613], ["H", "2i", 0.1482, 0.0954, 0.3636], ["H", "2i", 0.163, 0.0583, 0.5443], ["H", "2i", 0.207, 0.3172, 0.9294], ["H", "2i", 0.3675, 0.7889, 0.23], ["H", "2i", 0.4791, 0.518, 0.4014], ["S", "2i", 0.3439, 0.8476, 0.8386]], "relaxed_in": "r²SCAN+rVV10", "starting_structure": "a measured one from the Crystallography Open Database"}, "values": {"mean_charges_e": {"Co": 1.3, "C": 0.31, "O": -1.19, "N": -1.37, "H": 0.09, "S": 0.2}, "charges_of_unlike_sites_e": {"C1": -0.02, "C2": 0.54, "C3": -0.07, "C4": -0.04, "C5": 1.03, "C6": 0.53, "C7": -0.01, "C8": 0.53, "N1": -1.32, "N2": -1.43, "H1": 0.06, "H2": 0.08, "H3": 0.07, "H4": 0.07, "H5": 0.1, "H6": 0.12, "H7": 0.1}, "mean_basin_volumes_Å3": {"Co": 9.8, "C": 10.0, "O": 18.6, "N": 15.1, "H": 6.0, "S": 29.3}}, "ground_state": {"method": "r²SCAN+rVV10", "program": "our DFT code", "energy_above_hull_meV_per_atom": 253, "magnetic_order": "antiferromagnetic"}, "notes_on_the_results": {"notes": ["The remaining notes are on the crystal's structure and ground state.", "The crystal's relaxation moved far from the starting structure.", "Its volume ends 9% smaller than in the measured structure from which it began. The calculation leaves out thermal and zero-point expansion.", "An atom of Co has a shortest bond of 2.02 Å, against 2.22 in the starting structure."]}, "run_times": {"this_property": ["Our DFT code, r²SCAN+rVV10 single point with Bader charges (78 atoms, 60 k-points, spin-polarised): 4.8 min on 16 vCPUs (AMD EPYC)."]}}